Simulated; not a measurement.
{"formula": "Ca2Pt3CuSi4", "space_group": "P-4m2", "property": "Bader charges", "method": {"name": "r²SCAN, with Bader's analysis of the density", "program": "our DFT code", "known_error": "In our tests on over 100 crystals, our DFT code's and VASP's mean charges of an element differed by 0.01 e in the median, and by about 0.3 e at most, in perchlorates, where our DFT code's match a calculation with all the electrons."}, "notes": ["Sites are numbered by element in the order of the structure's list, and are given only where an element's atoms differ by 0.05 e or more.", "A Bader charge is not an oxidation state: in a salt it's usually smaller, and in an alloy it also counts how the atoms share the space.", "Our own script averages the atoms' charges, and gives any maximum of the density on a bond between two like atoms of a non-metal or metalloid to those atoms.", "Electrons between the atoms, as in an electride, count as an atom's unless the density has a maximum there.", "The values leave out spin–orbit coupling."], "structure": {"cell": {"a": 4.16, "c": 9.9}, "sites": [["Ca", "2g", 0, 0.5, 0.2491], ["Pt", "1a", 0, 0, 0], ["Pt", "2g", 0, 0.5, 0.6268], ["Cu", "1b", 0.5, 0.5, 0], ["Si", "1c", 0.5, 0.5, 0.5], ["Si", "1d", 0, 0, 0.5], ["Si", "2g", 0, 0.5, 0.8708]], "relaxed_in": "r²SCAN", "starting_structure": "a calculated one from the Alexandria database"}, "values": {"mean_charges_e": {"Ca": 1.42, "Pt": -1.93, "Cu": -0.13, "Si": 0.77}, "charges_of_unlike_sites_e": {"Pt1": -1.57, "Pt2": -2.11, "Si1": 1.08, "Si2": 1.04, "Si3": 0.48}, "mean_basin_volumes_Å3": {"Ca": 12.8, "Pt": 25.8, "Cu": 14.6, "Si": 13.4}}, "ground_state": {"method": "r²SCAN", "program": "our DFT code", "energy_above_hull_meV_per_atom": 0, "magnetic_order": "none"}, "run_times": {"this_property": ["Our DFT code, r²SCAN single point with Bader charges (10 atoms, 576 k-points): 41 s on 4 vCPUs (AMD EPYC)."]}}